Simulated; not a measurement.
{"formula": "CrPS", "space_group": "P2_13", "property": "relaxed structure and formation energy", "method": {"name": "r²SCAN", "program": "dft", "known_error": "On compounds other than oxides and halides in our tests, it missed measured formation enthalpies by 0.06 eV per atom and volumes by 1.6% on average. Its competing phases and elements may have used any of our builds. Put on one zero, their energies agreed within 0.13 meV per atom in nine of ten, but about one magnetic run in fifty ended in another state."}, "notes": ["A learned potential took the relaxation's first steps, and DFT finished it. No distortion of lower symmetry was looked for, except any that an order of spins or orbitals brings, so the crystal may be unstable against one.", "The hull is built from a list of measured and predicted phases of these elements, in the same method. Most of those were relaxed by a learned potential and then loosely by DFT, which in a few left the potential's cell as it was.", "In our tests the cohesive energies of 22 transition metals missed by 0.4 eV per atom on average, and a compound carries its elements' errors in proportion.", "Our list of phases has no other structure of this formula, so none was compared.", "r²SCAN can choose the wrong magnetic order, or give one to a crystal that really has none."], "caution": "Some of these results are doubtful; see the notes after them.", "structure": {"cell": {"a": 5.815}, "sites": [["Cr", "4a", 0.0014, 0.0014, 0.0014], ["P", "4a", 0.6078, 0.6078, 0.6078], ["S", "4a", 0.3942, 0.3942, 0.3942]], "relaxed_in": "r²SCAN", "before_relaxation": {"source": "a calculated one from the Alexandria database", "space_group": "P2_13", "cell": {"a": 5.799}, "sites": [["Cr", "4a", 0.0013, 0.0013, 0.0013], ["P", "4a", 0.6084, 0.6084, 0.6084], ["S", "4a", 0.3928, 0.3928, 0.3928]]}}, "values": {"formation_energy_eV_per_atom": -0.664, "energy_above_hull_meV_per_atom": 76, "cohesive_energy_eV_per_atom": 3.94, "band_gap_eV": 1.58, "gap_is_direct": false, "least_direct_gap_eV": 1.85, "density_g_per_cm3": 3.89, "volume_Å3_per_atom": 16.38, "magnetic_order": "ferromagnetic", "kind_of_order_is_decided_in_this_method": true, "net_moment_μB_per_formula_unit": 3.0, "dimensions_of_bonding": 3, "is_polar": false, "nearest_neighbours_Å": {"P–S": 2.15, "Cr–P": 2.44}, "neighbours": {"Cr": "3 P at 2.44 Å and 3 S at 2.46 Å [CrP₃S₃ octahedron, angles 86 to 94°]", "P": "1 S at 2.15 Å and 3 Cr at 2.44 Å", "S": "1 P at 2.15 Å and 3 Cr at 2.46 Å"}, "lowest_mixture_of_other_formulas": [{"formula": "Cr2S3", "space_group": "R-3", "share_of_atoms": 0.556, "formation_energy_eV_per_atom": -1.044, "structure_is_from": "the Materials Project"}, {"formula": "CrP4", "space_group": "Cc", "share_of_atoms": 0.37, "formation_energy_eV_per_atom": -0.318, "structure_is_by_analogy": true}, {"formula": "CrP", "space_group": "Pnma", "share_of_atoms": 0.074, "formation_energy_eV_per_atom": -0.571, "structure_is_from": "the Materials Project"}], "energy_above_that_mixture_meV_per_atom": 76}, "notes_on_the_results": {"notes": ["Through its 3 S, Cr shares corners with 6 Cr (Cr–S–Cr 114°). That count leaves out P.", "The formation energy is relative to antiferromagnetic bcc Cr, black P (measured enthalpies usually start from red P or else from white P, which lies higher) and orthorhombic S₈.", "The band gap runs from the top of the valence bands at a point near k = (0.43, 0, 0.41) in the majority spin to the bottom of the conduction bands at a point near k = (0.2, 0, 0) in the other. The least direct gap within one spin lies at a point near k = (0.41, 0, 0.35). Here k is in the reciprocal axes of the conventional cell.", "Without a U, the gap in r²SCAN of a compound with moments on an open d shell can be several times too narrow."]}, "run_times": {"relaxation_and_ground_state": ["The learned potential PET-OMat, first guess at the structure, which DFT may not use (12 atoms): 14 s on 4 vCPUs (AMD EPYC).", "r²SCAN single point, 12 runs: from 7 s (12 atoms, 32 k-points, light settings) to 21 s (24 atoms, 16 k-points, spin-polarised, light settings) on 4 vCPUs (AMD EPYC), summing to 2.5 min.", "r²SCAN single point, 2 runs (spin-polarised): 11 s (48 atoms, 16 k-points, light settings) and 13 s (24 atoms, 5×5×5 k-mesh) on 16 vCPUs (AMD EPYC).", "r²SCAN relaxation (12 atoms, 54 k-points, spin-polarised, 5 steps): 20 s on 4 vCPUs (AMD EPYC).", "r²SCAN relaxation (24 atoms, 3×3×3 k-mesh, spin-polarised, 5 steps): 17 s on 16 vCPUs (AMD EPYC).", "r²SCAN single point with band energies (12 atoms, 250 k-points, bands at 32 k-points, spin-polarised): 10 s on 16 vCPUs (AMD EPYC).", "r²SCAN single point with band energies, 3 runs (12 atoms, 250 k-points, spin-polarised): from 17 s (bands at 10 k-points) to 26 s (bands at 20 k-points) on 4 vCPUs (AMD EPYC), summing to 66 s.", "Together these used 30 vCPU-minutes."]}}